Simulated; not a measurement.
{"formula": "NaH6TeO6F", "space_group": "R3", "property": "one free layer's structure and bands, and the energy to peel it off the crystal", "method": {"name": "r²SCAN+rVV10", "program": "dft", "known_error": "In our tests its exfoliation energies lay within the wide scatter of measurements for three crystals and 35% under the one measurement for a fourth, the gaps of 11 monolayers were on average a fifth narrower than tunnelling spectra give on a substrate (which itself narrows them), and the ionisation energies of three dichalcogenides were within 0.15 eV of the usual values on a substrate, so that with the narrow gaps their affinities came out 0.4 to 0.6 eV too large, while wide-gap BN's ionisation energy was 1.5 eV too small."}, "notes": ["The layers touch through hydrogen atoms and may be held by hydrogen bonds, which hold none of the crystals in our tests.", "A layer's two faces differ, and the crystal's layers all point one way, so the free layer's energy includes that of the field across it, which the crystal lacks.", "The layer is polar, so its ionisation energies and affinities are for its lower face and then its upper one, by the heights in its structure.", "The layer's values leave out spin–orbit coupling, which can narrow a gap by several tenths of an eV, and move its edges, where they have Te states.", "The shortest contact between the crystal's layers is H–F.", "The layer was relaxed with about 14 Å of vacuum between its images, keeping its symmetry, and wasn't tested for distortions or unstable vibrations. Its cell is converged to about 0.3% by its stress, with any steps made between relaxations in fixed cells.", "The space group and the ground state are the bulk crystal's, as are the sizes of the errors in the later notes, though their warnings about the method hold for the layer too.", "The remaining notes are on the crystal's structure and ground state.", "The gap in r²SCAN+rVV10 is typically 20 to 30% too narrow, by our tests."], "caution": "Some of these results are doubtful; see the notes after them.", "values": {"exfoliation_energy_meV_per_Å2": null, "exfoliation_energy_without_relaxing_the_layer_meV_per_Å2": 149.2, "layer_band_gap_eV": null, "layer_spacing_in_the_crystal_Å": 4.47, "shortest_contact_between_layers_Å": 1.48}, "structure": {"free_layer": {"layer_group_in_its_standard_setting": "p3", "cell": {"a": 5.996, "b": 5.996, "gamma": 120.0}, "columns": ["element", "x", "y", "height_Å"], "atoms": [["Na", 0.0, 0.0, 0.438], ["H", 0.2794, 0.0572, -1.413], ["H", 0.7778, 0.7206, -1.413], ["H", 0.9428, 0.2222, -1.413], ["H", 0.4602, 0.454, 1.746], ["H", 0.546, 0.0061, 1.746], ["H", 0.9939, 0.5399, 1.746], ["Te", 0.6667, 0.3333, 0.021], ["O", 0.4128, 0.04, -0.878], ["O", 0.6272, 0.5872, -0.878], ["O", 0.96, 0.3728, -0.878], ["O", 0.3911, 0.2935, 1.268], ["O", 0.7065, 0.0976, 1.268], ["O", 0.9024, 0.6089, 1.268], ["F", 0.0, 0.0, -1.746]], "relaxed_in": "r²SCAN+rVV10"}, "bulk_crystal": {"cell": {"a": 5.929, "c": 13.414}, "sites": [["Na", "3a", 0, 0, 0], ["H", "9b", 0.016, 0.5404, 0.8991], ["H", "9b", 0.1091, 0.4097, 0.463], ["Te", "3a", 0, 0, 0.3715], ["O", "9b", 0.0208, 0.7391, 0.2938], ["O", "9b", 0.0978, 0.3748, 0.1196], ["F", "3a", 0, 0, 0.8214]], "relaxed_in": "r²SCAN+rVV10", "starting_structure": "a calculated one from the Materials Project"}}, "ground_state": {"method": "r²SCAN+rVV10", "program": "dft", "energy_above_hull_meV_per_atom": 0, "magnetic_order": "none"}, "notes_on_the_results": {"notes": ["As the free layer relaxes it breaks or forms bonds (H–Na goes from 3.09 to 2.40 Å), so it's no longer the crystal's layer. So the relaxed layer's figures are unreliable, and none is given as a value. Its structure is given as its runs left it.", "The layer changes its shape when it's freed, with atoms moving by up to 1.3 Å.", "In the search for a better stacking of the layers, at least one stacking formed or broke a bond as its atoms relaxed, and is counted as it was before that.", "Where the edges lie is less sure than the gap, since other valleys may come close.", "The layer's gap in HSE06 isn't given, since that is set up only for a layer with a gap of its own whose two faces' vacuum levels differ by under 0.5 eV.", "In the DFT code's r²SCAN+rVV10, with no dipole correction, the layer's gap is 4.54 eV with spin–orbit coupling and 4.53 eV without. Without the dipole correction, the field of the layer's images can move both these results, so neither can be set against the 4.40 eV that it has with that correction.", "The gap with spin–orbit coupling isn't given as a value, since its run lacks a dipole correction."]}, "run_times": {"this_property": ["r²SCAN+rVV10 single point, 18 runs (15 atoms): from 7 s (96 k-points) to 18 s (16 k-points, cell with vacuum) on 4 vCPUs (AMD EPYC), summing to 3.4 min.", "r²SCAN+rVV10 relaxation in a fixed cell, 5 runs (15 atoms): from 8 s (16 k-points, cell with vacuum, 8 steps) to 22 s (96 k-points, 19 steps) on 16 vCPUs (AMD EPYC), summing to 70 s.", "r²SCAN+rVV10 single point with band energies, 5 runs (15 atoms, 16 k-points, cell with vacuum): from 6 s (bands at 15 k-points) to 8 s (bands at 20 k-points) on 16 vCPUs (AMD EPYC), summing to 36 s.", "r²SCAN+rVV10 single point with band energies (15 atoms, 16 k-points, bands at 10 k-points, cell with vacuum): 15 s on 4 vCPUs (AMD EPYC).", "r²SCAN+rVV10+SOC single point with band energies (15 atoms, 12 k-points, bands at 11 k-points, cell with vacuum): 15 s on 16 vCPUs (AMD EPYC).", "Together these used 47 vCPU-minutes."]}}